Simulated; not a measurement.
{"formula": "BaPtGa", "space_group": "P2_13", "property": "optical response and colour of a metal", "method": {"name": "r²SCAN", "program": "dft", "known_error": "In our tests on 21 metals, its reflectance near 633 nm missed the measured one by 4 percentage points in the median, but by 19 to 28 in copper, TiN and AuAl₂, and in an earlier test by 38 in VN."}, "notes": ["The spectrum is that of independent particles, without local fields or spin–orbit coupling. The free electrons' damping isn't calculated, but taken as 0.1 eV. The transitions between bands are smeared by 0.1 eV, and their lifetimes, which would smooth peaks and dips, are left out.", "A reflectance is a flat surface's at normal incidence, and the colour is that of its mirror reflection in daylight. They and ε are means over polarisations. The film is free-standing and has that mean ε, and the sunlight is AM1.5G. The sphere is far smaller than the wavelength, and a value for a range is a mean over photon energy. The dip is the lowest clear local minimum from 390 to 750 nm, and its place is only rough.", "The lowest plasmon is taken as the first energy at which ε₁ rises through zero with an ε₂ under 2, or under 5 if that zero is sharp. The strongest peak of energy loss can lie far higher. Over 8 eV ε₁ often grazes zero, so the plasmon can be many eV wide, and another zero could have counted. Its energy hasn't been tested against measurement."], "structure": {"cell": {"a": 6.873}, "sites": [["Ba", "4a", 0.0954, 0.0954, 0.0954], ["Pt", "4a", 0.8338, 0.8338, 0.8338], ["Ga", "4a", 0.4006, 0.4006, 0.4006]], "relaxed_in": "r²SCAN", "starting_structure": "a calculated one, made by putting other elements into a structure from the Materials Project or the Crystallography Open Database and relaxing it with the learned potential PET-OMat"}, "values": {"unscreened_plasma_energy_of_free_electrons_eV": 3.17, "lowest_plasmon_eV": 10.06, "interband_onset_eV": null, "reflectance_percent": {"450 nm": 40, "550 nm": 47, "633 nm": 38, "650 nm": 37}, "permittivity_at_633_nm": {"ε1": 7.9, "ε2": 11}, "dip_in_reflectance": {"wavelength_nm": 660, "reflectance_percent": 36}, "interband_ε2": {"0.5 eV": 32, "0.75 eV": 18, "1 eV": 12, "1.25 eV": 12, "1.5 eV": 13, "2 eV": 12, "3 eV": 11, "5 eV": 4.4}, "colour_CIELAB": {"L*": 73, "a*": -8, "b*": 3, "C*": 9}, "sunlight_absorbed_by_an_opaque_piece_percent": 54, "daylight_through_a_10_nm_film_percent": 29, "absorption_of_a_small_sphere_in_water_um2_per_um3": {"400 to 700 nm": 17, "700 to 1350 nm": 9.2}, "mean_interband_ε2_from_800_to_2500_nm": 16}, "ground_state": {"method": "r²SCAN", "program": "dft", "energy_above_hull_meV_per_atom": 0, "magnetic_order": "none"}, "notes_on_the_results": {"notes": ["The mean ε₁ first rises through zero at 1.08 eV, but with an ε₂ of 12 that is too damped to count as a plasmon. The lowest zero that is sharp, or has little loss, is the plasmon at 10.06 eV.", "Up to 8 eV, the mean ε₂ of the transitions between bands has a local peak of 16 at 2.3 eV. It is already over 1 at 0.3 eV, the lowest energy that is looked at, so no onset is given. A clear window, in which it stays under 1 just above the plasmon, is looked for only where the plasmon lies under 5 eV.", "Between 0.5 and 5 eV, a small sphere of it in water absorbs with its most prominent peak at 1.64 eV, where its cross-section for each volume is 12 μm² per μm³ and ε is 2.8 + 11i. By 5 eV that cross-section has risen further, to 107. The sphere's plasmon needs ε₁ near −3.5 and a small ε₂."]}, "run_times": {"this_property": ["r²SCAN single point with independent-particle optics (12 atoms, 250 k-points, 213 bands, k·p interpolation between the k-points): 2.2 min on 4 vCPUs (AMD EPYC)."]}}